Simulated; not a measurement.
{"formula": "Na2CuHgBr6", "space_group": "P1", "property": "effective masses", "method": {"name": "r²SCAN+rVV10 without spin–orbit coupling or phonons, as the bare bands' conductivity masses, averaged over each edge's carriers at 300 K", "program": "The DFT code and BoltzTraP2 26.3.1"}, "notes": ["A carrier's mass is the harmonic mean over directions.", "The distance to the next band is the least at one k-point, among the states within 0.1 eV of the edge.", "Spin–orbit coupling on its heavy atoms can change the masses markedly.", "The moments are held in their order, which a real crystal may have lost at 300 K. Another order, even of nearly the same energy, can halve or double a heavy mass.", "Values are capped at 50 mₑ. A heavier mass is only rough, and the interpolation's noise can make it far too light.", "The remaining notes are on the crystal's structure and ground state.", "r²SCAN binds monovalent Cu in halides too weakly against divalent Cu and the metal, by 0.3 to 0.5 eV for each Cu atom in our tests against measurement. So it makes the real CuCl, CuBr and CuI unstable, and halides with less Cu too stable.", "Without a U, the gap in r²SCAN+rVV10 of a compound with moments on an open d shell can be several times too narrow.", "r²SCAN+rVV10 can choose the wrong magnetic order, or give one to a crystal that really has none."], "caution": "Some of these results are doubtful; see the notes after them.", "structure": {"cell": {"a": 6.851, "b": 7.101, "c": 7.305, "alpha": 66.93, "beta": 64.43, "gamma": 64.41}, "sites": [["Na", "1a", 0, 0, 0], ["Na", "1a", 0.4588, 0.5257, 0.5268], ["Cu", "1a", 0.6729, 0.6808, 0.9497], ["Hg", "1a", 0.183, 0.1996, 0.4241], ["Br", "1a", 0.3134, 0.6013, 0.1694], ["Br", "1a", 0.4079, 0.0943, 0.6681], ["Br", "1a", 0.5853, 0.8982, 0.1839], ["Br", "1a", 0.7625, 0.4364, 0.7465], ["Br", "1a", 0.915, 0.2959, 0.227], ["Br", "1a", 1.0081, 0.7929, 0.7196]], "relaxed_in": "r²SCAN+rVV10", "starting_structure": "a calculated one from the Alexandria database"}, "values": {"electron_mass_mₑ": 13, "electron_masses_by_direction_mₑ": {"at 11° from [011]": 5.6, "at 10° from [01−1]": 20, "normal to the bc plane": "over 50"}, "electron_density_of_states_mass_mₑ": 9.8, "effective_density_of_conduction_states_at_300_K_per_cm3": 7.7e+20, "distance_to_the_next_conduction_band_of_its_spin_eV": 1.27, "hole_mass_mₑ": 8.0, "hole_masses_by_direction_mₑ": {"at 11° from [011]": 4.2, "at 17° from [11−1]": 13, "at 15° from [1−11]": 17}, "hole_density_of_states_mass_mₑ": 7.7, "effective_density_of_valence_states_at_300_K_per_cm3": 5.4e+20, "distance_to_the_next_valence_band_of_its_spin_eV": 0.18}, "ground_state": {"method": "r²SCAN+rVV10", "program": "dft", "energy_above_hull_meV_per_atom": 53, "magnetic_order": "antiferromagnetic"}, "notes_on_the_results": {"notes": ["Electrons: 5.57 mₑ at 11° from [011], 20.3 at 10° from [01−1] and 380 normal to the bc plane, with a harmonic mean of 13.0. Their density-of-states mass, with all bands and valleys, is 9.79 mₑ. At the edge's own wavevector, the next band of its spin lies 1.76 eV higher. Among the states within 0.1 eV of the edge, that vertical distance falls to about 1.27 eV.", "The gap of these bands, 0.87 eV, is well under HSE06's, 1.99, but HSE06 can overstate the gaps of such compounds, so either may be the nearer.", "The magnetic cell is twice as large as the crystal's primitive cell. That folds the bands, so the next band can be the same one, brought from another wavevector."], "on_the_method": {"known_error": "We have no test on magnets or on bands as narrow as its electrons' and holes', whose masses depend strongly on the functional, and whose real carriers often hop as small polarons."}}, "run_times": {"this_property": ["r²SCAN+rVV10 single point with band energies, 5 runs (20 atoms, 72 k-points, spin-polarised): from 41 s (bands at 2 k-points) to 4.3 min (bands at 320 k-points) on 16 vCPUs (Intel Xeon), summing to 13 min.", "BoltzTraP2, band interpolation and Boltzmann transport (20 atoms, 10 bands, 318 irreducible k-points): 4 s on 4 vCPUs (AMD EPYC).", "Together these used 3.4 vCPU-hours."]}}